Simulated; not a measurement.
{"series": "Exchange of X in TiX4 with H2, in the gas", "what_changes": "the ligand X", "about": "These values are gathered from the members' own records, and the series may have further members that aren't given here. A pair of members is compared in the methods that have both. The methods disagree on it if two put it in opposite orders, each by more than any stated margin, and it's otherwise too close to tell if one is within that margin. Signs are counted likewise. A percentage is null where the mean size is within the margin. Agreement between methods doesn't show that they're right.", "quantities": [{"quantity": "the reaction's enthalpy at 298 K, in kJ/mol", "methods_and_checks": ["Single points, in Gaussian bases, on PBE0-D3(BJ) structures, with shared vibrational and spin–orbit terms. CCSD(T) is in a triple-zeta basis, with MP2's correction to quadruple zeta. A member may never have been made. The check that follows covers only the members that are marked as within it. On 30 measured exchange enthalpies (nearly all the mean, per ligand, of replacing all of a centre's halides, methyls or hydrides with HF or water), ωB97M-V is off by a mean of 5 kJ/mol (11%), and passes the marks that were set beforehand."], "members": [{"member": "TiF4 (X = F)", "ωB97M-V": 181.1, "PBE0-D3(BJ)": 182.9, "r²SCAN-D4": 205.9, "ωB97M(2)": 190.6, "CCSD(T)": 183.1}, {"member": "TiCl4 (X = Cl)", "ωB97M-V": 151.0, "PBE0-D3(BJ)": 162.8, "r²SCAN-D4": 180.0, "ωB97M(2)": 167.8, "CCSD(T)": 162.2}, {"member": "TiBr4 (X = Br)", "ωB97M-V": 151.7, "PBE0-D3(BJ)": 167.4, "r²SCAN-D4": 182.5, "ωB97M(2)": 179.6, "CCSD(T)": 168.9}, {"member": "TiI4 (X = I)", "ωB97M-V": 144.7, "PBE0-D3(BJ)": 165.5, "r²SCAN-D4": 176.4, "ωB97M(2)": 185.5, "CCSD(T)": 168.5}, {"member": "Ti(NMe2)4 (X = NMe2, dimethylamido)", "ωB97M-V": 81.3, "PBE0-D3(BJ)": 86.0, "r²SCAN-D4": 95.6, "ωB97M(2)": 88.8, "CCSD(T)": 94.9}, {"member": "Ti(NEtMe)4 (X = NEtMe, ethylmethylamido)", "ωB97M-V": 79.7, "PBE0-D3(BJ)": 83.6, "r²SCAN-D4": 92.5, "ωB97M(2)": 86.6}, {"member": "Ti(NEt2)4 (X = NEt2, diethylamido)", "ωB97M-V": 70.5, "PBE0-D3(BJ)": 71.7, "r²SCAN-D4": 80.0, "ωB97M(2)": 75.3}, {"member": "Ti(OMe)4 (X = OMe, methoxo)", "ωB97M-V": 129.2, "PBE0-D3(BJ)": 132.7, "r²SCAN-D4": 150.2, "ωB97M(2)": 136.7, "CCSD(T)": 137.7}, {"member": "Ti(OEt)4 (X = OEt, ethoxo)", "ωB97M-V": 131.1, "PBE0-D3(BJ)": 135.0, "r²SCAN-D4": 150.3, "ωB97M(2)": 138.8, "CCSD(T)": 142.3}, {"member": "Ti(OiPr)4 (X = OiPr, isopropoxo)", "ωB97M-V": 136.4, "PBE0-D3(BJ)": 138.9, "r²SCAN-D4": 153.7, "ωB97M(2)": 144.0}, {"member": "Ti(OtBu)4 (X = OtBu, tert-butoxo)", "ωB97M-V": 139.3, "PBE0-D3(BJ)": 141.1, "r²SCAN-D4": 155.0, "ωB97M(2)": 147.4}], "agreement": {"margin": 4.0, "all methods": {"on_each_member's_sign": {"agree": 11, "disagree": 0}, "on_each_pair's_order": {"agree": 47, "disagree": 2, "too_close_to_tell": 6}}, "PBE0-D3(BJ) against ωB97M-V": {"on_each_member's_sign": {"agree": 11, "disagree": 0}, "on_each_pair's_order": {"agree": 48, "disagree": 0, "too_close_to_tell": 7}, "mean_difference": 6.51, "mean_absolute_difference_as_percent_of_the_mean_size": 5.1, "mean_absolute_difference_in_changes_between_members_as_percent_of_their_mean_size": 17.3}, "r²SCAN-D4 against ωB97M-V": {"on_each_member's_sign": {"agree": 11, "disagree": 0}, "on_each_pair's_order": {"agree": 48, "disagree": 0, "too_close_to_tell": 7}, "mean_difference": 20.6, "mean_absolute_difference_as_percent_of_the_mean_size": 16.2, "mean_absolute_difference_in_changes_between_members_as_percent_of_their_mean_size": 22.9}, "ωB97M(2) against ωB97M-V": {"on_each_member's_sign": {"agree": 11, "disagree": 0}, "on_each_pair's_order": {"agree": 49, "disagree": 2, "too_close_to_tell": 4}, "mean_difference": 13.2, "mean_absolute_difference_as_percent_of_the_mean_size": 10.4, "mean_absolute_difference_in_changes_between_members_as_percent_of_their_mean_size": 27.2}, "CCSD(T) against ωB97M-V": {"on_each_member's_sign": {"agree": 7, "disagree": 0}, "on_each_pair's_order": {"agree": 17, "disagree": 1, "too_close_to_tell": 3}, "mean_difference": 12.5, "mean_absolute_difference_as_percent_of_the_mean_size": 9.0, "mean_absolute_difference_in_changes_between_members_as_percent_of_their_mean_size": 23.4}}}, {"quantity": "the saddle point's enthalpy over the separate reactants at 298 K, in kJ/mol", "methods_and_checks": ["Single points, in Gaussian bases, on PBE0-D3(BJ) structures, with shared vibrational and spin–orbit terms. CCSD(T) is in a triple-zeta basis, with MP2's correction to quadruple zeta. A member may never have been made. The check that follows covers only the members that are marked as within it. A check on 9 measured activation energies (of β-hydride elimination from alkyls of B, Al and Ga, and of the decay of SiH4, Si2H6 and GeH4) missed its marks, as only 5 gave a saddle in PBE0. With ωB97M-V added for such saddles, 9 of the same cases give one, and ωB97M-V is off by a mean of 10 kJ/mol (6.3%), and most on Si2H6, whose saddle lies under its products. Its changes between like molecules are 83% off, and too few are clear for a verdict. Any complex of the two reactants isn't calculated here. Where a Lewis acid meets a base such as NH3 or H2O, the barrier from their complex can be higher by 100 kJ/mol or more."], "members": [{"member": "TiF4 (X = F)", "note": "In enthalpy the saddle lies below the separate products, so parting those takes more than this barrier.", "ωB97M-V": 178.9, "PBE0-D3(BJ)": 170.1, "r²SCAN-D4": 173.0, "ωB97M(2)": 183.3, "CCSD(T)": 181.6}, {"member": "TiCl4 (X = Cl)", "ωB97M-V": 165.1, "PBE0-D3(BJ)": 162.6, "r²SCAN-D4": 173.4, "ωB97M(2)": 176.0, "CCSD(T)": 173.2}, {"member": "TiBr4 (X = Br)", "ωB97M-V": 166.0, "PBE0-D3(BJ)": 163.7, "r²SCAN-D4": 174.1, "ωB97M(2)": 185.1, "CCSD(T)": 176.6}, {"member": "TiI4 (X = I)", "ωB97M-V": 156.7, "PBE0-D3(BJ)": 155.8, "r²SCAN-D4": 164.4, "ωB97M(2)": 185.0, "CCSD(T)": 170.1}, {"member": "Ti(NMe2)4 (X = NMe2, dimethylamido)", "ωB97M-V": 113.2, "PBE0-D3(BJ)": 101.9, "r²SCAN-D4": 101.5, "ωB97M(2)": 109.1, "CCSD(T)": 108.3}, {"member": "Ti(NEtMe)4 (X = NEtMe, ethylmethylamido)", "ωB97M-V": 118.3, "PBE0-D3(BJ)": 105.4, "r²SCAN-D4": 107.9, "ωB97M(2)": 116.1}, {"member": "Ti(NEt2)4 (X = NEt2, diethylamido)", "ωB97M-V": 117.3, "PBE0-D3(BJ)": 103.2, "r²SCAN-D4": 103.2, "ωB97M(2)": 114.0}, {"member": "Ti(OMe)4 (X = OMe, methoxo)", "ωB97M-V": 138.7, "PBE0-D3(BJ)": 128.3, "r²SCAN-D4": 126.8, "ωB97M(2)": 137.7, "CCSD(T)": 138.3}, {"member": "Ti(OEt)4 (X = OEt, ethoxo)", "ωB97M-V": 138.2, "PBE0-D3(BJ)": 128.2, "r²SCAN-D4": 127.4, "ωB97M(2)": 137.4, "CCSD(T)": 139.3}, {"member": "Ti(OiPr)4 (X = OiPr, isopropoxo)", "ωB97M-V": 145.2, "PBE0-D3(BJ)": 134.3, "r²SCAN-D4": 133.8, "ωB97M(2)": 143.9}, {"member": "Ti(OtBu)4 (X = OtBu, tert-butoxo)", "ωB97M-V": 150.3, "PBE0-D3(BJ)": 140.3, "r²SCAN-D4": 141.6, "ωB97M(2)": 151.2}], "agreement": {"margin": 4.0, "all methods": {"on_each_member's_sign": {"agree": 11, "disagree": 0}, "on_each_pair's_order": {"agree": 45, "disagree": 1, "too_close_to_tell": 9}}, "PBE0-D3(BJ) against ωB97M-V": {"on_each_member's_sign": {"agree": 11, "disagree": 0}, "on_each_pair's_order": {"agree": 50, "disagree": 0, "too_close_to_tell": 5}, "mean_difference": -8.55, "mean_absolute_difference_as_percent_of_the_mean_size": 5.9, "mean_absolute_difference_in_changes_between_members_as_percent_of_their_mean_size": 19.6}, "r²SCAN-D4 against ωB97M-V": {"on_each_member's_sign": {"agree": 11, "disagree": 0}, "on_each_pair's_order": {"agree": 49, "disagree": 0, "too_close_to_tell": 6}, "mean_difference": -5.53, "mean_absolute_difference_as_percent_of_the_mean_size": 6.9, "mean_absolute_difference_in_changes_between_members_as_percent_of_their_mean_size": 37.0}, "ωB97M(2) against ωB97M-V": {"on_each_member's_sign": {"agree": 11, "disagree": 0}, "on_each_pair's_order": {"agree": 48, "disagree": 1, "too_close_to_tell": 6}, "mean_difference": 4.63, "mean_absolute_difference_as_percent_of_the_mean_size": 4.8, "mean_absolute_difference_in_changes_between_members_as_percent_of_their_mean_size": 42.7}, "CCSD(T) against ωB97M-V": {"on_each_member's_sign": {"agree": 7, "disagree": 0}, "on_each_pair's_order": {"agree": 18, "disagree": 0, "too_close_to_tell": 3}, "mean_difference": 4.37, "mean_absolute_difference_as_percent_of_the_mean_size": 3.9, "mean_absolute_difference_in_changes_between_members_as_percent_of_their_mean_size": 30.1}}}]}